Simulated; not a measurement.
{"formula": "FrPuO4", "space_group": "P4/mmm", "property": "refractive index and optical absorption", "method": {"name": "r²SCAN by independent particles, moved to HSE06's gap, without excitons, local fields, phonons or spin–orbit coupling", "program": "dft", "known_error": "In our test on PbTe, whose gap spin–orbit coupling nearly closes, this method falsely made it a solar cell of 28% efficiency."}, "notes": ["Spin–orbit coupling, which is left out, splits a partly filled f shell, and may change the gap and this spectrum markedly.", "The onsets share the error of HSE06's gap. We have no test on such magnets, and in our tests on four magnetic dioxides of actinides HSE06 missed the measured gap by 0.3 eV on average.", "The remaining notes are on the crystal's structure and ground state.", "Nearly all the compounds of Fr from which the hull is built are copies of like elements' compounds, so a missing competing phase is likelier than usual.", "A partly filled 5f shell has several states in r²SCAN, and a calculation can end in one that is up to 0.1 eV per atom above the lowest, with another gap and another ranking of the magnetic orders.", "r²SCAN puts the filled 5f levels of plutonium too high and the empty ones too low, so the real gap may be much wider than r²SCAN's, as it was by 1.5 to 2 eV in our tests of three dioxides.", "The ground state's two gaps alone don't show whether spin–orbit coupling has inverted the bands.", "With spin–orbit coupling a gap in r²SCAN is usually too narrow, unless the bands are inverted, so it needn't be nearer the real one than the gap without.", "r²SCAN can choose the wrong magnetic order, or give one to a crystal that really has none."], "caution": "Some of these results are doubtful; see the notes after them.", "values": {"refractive_index_at_long_wavelengths": 2.26, "electronic_permittivity": 5.09, "refractive_index_at_589_nm": 2.49, "refractive_index_at_589_nm_by_polarisation": {"across c": 2.65, "along c": 2.14}, "birefringence_at_long_wavelengths": 0.262, "birefringence_at_589_nm": 0.515, "abbe_number": null, "onset_of_direct_absorption_at_1_per_μm_eV": 2.7, "onset_above_band_gap_eV": 0.42, "onset_of_direct_absorption_at_10_per_μm_eV": 2.77, "direct_absorption_at_589_nm_per_μm": 0, "efficiency_of_an_ideal_solar_cell_0.5_μm_thick_by_direct_absorption_percent": 8.7}, "structure": {"cell": {"a": 4.2, "c": 6.462}, "sites": [["Fr", "1a", 0, 0, 0], ["Pu", "1d", 0.5, 0.5, 0.5], ["O", "2e", 0, 0.5, 0.5], ["O", "2h", 0.5, 0.5, 0.2205]], "relaxed_in": "r²SCAN", "starting_structure": "a guess, made by putting other elements into another crystal's structure, with its cell estimated from like compounds, by learned potentials and a fit to DFT's volumes"}, "ground_state": {"method": "r²SCAN", "program": "dft", "energy_above_hull_meV_per_atom": 0, "magnetic_order": "antiferromagnetic"}, "notes_on_the_results": {"notes": ["Spin–orbit coupling takes much of r²SCAN's gap, so this spectrum, which lacks it, may be far from the real one.", "Every transition is moved up by 1.27 eV, which makes the least direct gap 2.29 eV, as in HSE06. That is also its band gap.", "The transition across r²SCAN's least direct gap is forbidden or nearly so: its Kane energy 2|p|²/m is under 0.01 eV. The first transition at that point whose mean Kane energy is 1 eV or more lies 0.46 eV higher.", "Direct absorption that is under 1 per μm, but can still matter in a thick piece, begins at the least direct gap of 2.29 eV.", "Some polarisation reaches 1 per μm at 2.69 eV, and at 3.54 eV all of them do, a spread of 0.85 eV. By axis, it is first reached at 2.69 eV across c and 3.54 eV along c.", "Up to 9 eV, the mean ε₂, smoothed by 0.1 eV, has peaks of 5.8 at 3.0 eV, 4.8 at 4.6 eV, 3.8 at 6.0 eV and 3.0 at 7.6 eV.", "The mean index rises by 0.3620 from 656 to 486 nm, for an Abbe number of 4.1, which doesn't count, since the crystal absorbs at or near those wavelengths.", "Sunlight (AM1.5G) offers 9.2 mA/cm² above the band gap of 2.29 eV, of which a film 500 nm thick on a mirror, with no reflection at its front, absorbs 4.8. With only the radiative loss of a perfect absorber with that gap, a film's efficiency would be 8.7%. That is as uncertain as the absorption near the edge.", "The shift exceeds the gap that it corrects, so the strength of the absorption near the edge is uncertain. Where that absorption is strong, the index is uncertain too, even at long wavelengths. In a magnet one shift for all transitions is crude, and those within an ion's own shell, which colour many such crystals, are missing. With Pu, spin–orbit coupling could lower the edge by anything from almost nothing to about 1.2 eV, and no value from this spectrum is corrected for that. If p, d or f levels of Pu form a band edge, spin–orbit coupling mixes them, which can brighten a weak or forbidden transition, though not one that parity forbids, and can shrink the spread between polarisations. r²SCAN misplaces the f levels of Pu, so the transitions from or to them are unreliable.", "The remaining notes are on the crystal's structure and ground state.", "The ground state's moments on plutonium are the spins alone, without the orbital moments that spin–orbit coupling brings. The real moments on plutonium, and their order, may be quite different, or they may vanish."]}, "run_times": {"this_property": ["HSE06 single point with band energies, 2 runs (12 atoms, 32 k-points, bands at 1 k-point, spin-polarised): 2.5 to 3.1 min each on 16 vCPUs (Intel Xeon).", "PBEsol+U single point, 2 runs (12 atoms, 16 k-points, spin-polarised): 7 s each on 4 vCPUs.", "PBEsol+U search for the lowest filling of the orbitals (12 atoms, 16 k-points, spin-polarised, light settings): 7 s on 4 vCPUs (AMD EPYC).", "r²SCAN single point with independent-particle optics, 2 runs (12 atoms, 200 k-points, spin-polarised): 26 s (1 k-point for the optics, 42 empty bands) and 16 min (69 empty bands, k·p interpolation between the k-points) on 4 vCPUs.", "Together these used 2.6 vCPU-hours."]}}